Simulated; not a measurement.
{"formula": "Rb2PbNpBr8", "space_group": "P2/m", "property": "orbital make-up of the electronic states", "method": {"name": "r²SCAN+U (U = 1 eV on Np), with Löwdin's projections of the states", "program": "dft", "known_error": "We haven't tested it with a U on an f shell, and without a U another choice of orbitals often changes a share by 10 to 60% of itself, and typically moves a centre by 0.1 eV, or by 0.3 for an early metal's d and 0.7 for a metal's p."}, "notes": ["The DFT code projects the states on free atoms' orbitals, made orthogonal by Löwdin's method, and our own script averages over energy, so counts and shares are approximate.", "A shell's centre is the mean energy of the middle 80% of its filled states, over all its element's atoms, and its marks are the means around their 10% and 90% points. Its count includes its share of the bonds, so a formally empty shell has one too.", "Energies are from the valence-band top, and states are counted down to −12 eV, or −17 for Rb 4p, Pb 6s, Pb 6p, Np 6d and Br 4p. A shell may have gaps between its marks, so its centre is a mean and needn't be a level. Weight in a distant band can pull a mark far out, and the centre too.", "The U lowers the filled states of the shell that it acts on and raises the empty ones, so these figures depend on its size.", "In reality the 5f states of Np are much changed by spin–orbit coupling and by correlation, which are left out, so their figures are only a rough guide.", "The shares of the highest filled and the lowest empty state are means over any states that are degenerate with them. Those within 0.3 eV can differ, since a flatter band nearby can outweigh that state.", "The rest of the states lies in shells that aren't named, such as most elements' outer s, or in no orbital, as between the atoms. Most metals' empty p shells aren't projected on, so their neighbours' counts and shares take in part of that weight.", "The d shell of Np is wide enough to take in part of the neighbours' states, so its weight in the filled states can be too high.", "These states are calculated without spin–orbit coupling, which would split Br 4p, Pb 6p and Rb 4p.", "The remaining notes are on the crystal's structure and ground state.", "The ground state's moments on neptunium are the spins alone, without the orbital moments that spin–orbit coupling brings. The real moments on neptunium, and their order, may be quite different, or they may vanish.", "r²SCAN+U can choose the wrong magnetic order, or give one to a crystal that really has none."], "caution": "The crystal's structure or ground state is in some doubt; see the notes after the results.", "values": {"filled_shells": {"Rb 4p": {"electrons_per_atom": 6.0, "centre_eV": -9.64, "lower_mark_eV": -9.7, "upper_mark_eV": -9.6}, "Pb 6s": {"electrons_per_atom": 2.0, "centre_eV": -6.57, "lower_mark_eV": -7.5, "upper_mark_eV": -1.0}, "Pb 6p": {"electrons_per_atom": 1.3, "centre_eV": null, "lower_mark_eV": null, "upper_mark_eV": -1.5}, "Np 6d": {"electrons_per_atom": 2.2, "centre_eV": null, "lower_mark_eV": null, "upper_mark_eV": -2.0}, "Np 5f": {"electrons_per_atom": 3.8, "centre_eV": -1.72, "lower_mark_eV": -2.2, "upper_mark_eV": -0.9}, "Br 4p": {"electrons_per_atom": 5.4, "centre_eV": -1.63, "lower_mark_eV": -2.9, "upper_mark_eV": -0.5}}, "shares_within_0.3_eV_of_the_valence_band_top_percent": {"Br 4p": 86, "Pb 6s": 10, "Np 5f": 1, "Np 6d": 1, "the rest": 2}, "shares_within_0.3_eV_of_the_conduction_band_bottom_percent": {"Np 5f": 83, "Br 4p": 15, "the rest": 1}, "shares_of_the_highest_filled_state_percent": {"Br 4p": 83, "Pb 6s": 12, "Np 5f": 3, "the rest": 1}, "shares_of_the_lowest_empty_state_percent": {"Np 5f": 84, "Br 4p": 13, "the rest": 2}, "other_spins_edge_below_the_valence_band_top_eV": 0.04, "other_spins_edge_above_the_conduction_band_bottom_eV": 0.79, "top_and_bottom_have_opposite_spins": false}, "structure": {"cell": {"a": 6.722, "b": 9.106, "c": 8.133, "beta": 90.08}, "sites": [["Rb", "2i", 0, 0.2489, 0], ["Pb", "1g", 0.5, 0, 0.5], ["Np", "1h", 0.5, 0.5, 0.5], ["Br", "2m", 0.2657, 0, 0.198], ["Br", "2n", 0.2926, 0.5, 0.2082], ["Br", "4o", 0.2578, 0.2756, 0.6219]], "relaxed_in": "r²SCAN+U (U = 1 eV on Np)", "starting_structure": "a calculated one from the Alexandria database"}, "ground_state": {"method": "r²SCAN+U", "program": "dft", "energy_above_hull_meV_per_atom": 78, "magnetic_order": "ferromagnetic", "kind_of_order_is_decided_in_this_method": false}, "notes_on_the_results": {"notes": ["Part of Pb 6p lies far down, among the s bands, which pull its lower mark down to −13.3 eV, and can pull its centre too, which comes out at −3.41 eV, so neither is given as a value.", "Part of Np 6d lies far down, among the s bands, which pull its lower mark down to −14.2 eV, and can pull its centre too, which comes out at −4.24 eV, so neither is given as a value.", "The highest energy at which Rb 4p holds most of the states is −9.53 eV, and the next band begins 2.45 eV above that.", "The remaining notes are on the crystal's structure and ground state.", "The magnetic order is undecided, since the lowest states are too close to rank with confidence.", "The electrons with a U may settle in several states, and this is the lowest that a search found in this cell."]}, "run_times": {"this_property": ["r²SCAN+U single point with density of states (12 atoms, 36 k-points, 378-point k-mesh for the density of states, spin-polarised): 1.8 min on 16 vCPUs (Intel Xeon)."]}}